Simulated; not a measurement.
{"material": "amorphous SiO₂/largely crystalline HfO₂ with an oxide layer of 75% Yb and 25% Ba", "family": "dipole layers between amorphous silica and largely crystalline hafnia", "design": {"dopant": "Ba", "codopant": "Yb", "share": 75}, "added_cations_1e14_per_cm2": {"Ba": 1.81, "Yb": 5.44}, "method": "Learned potentials made this structure. NEP89 quenched the two films, and PET-MAD relaxed them, and then, with every mass set to 25 u, melted the middle of the stack at 5000 K, held it at 3200 K for 4.5 ps, cooled it to 1400 K in 9 ps and then to 100 K, and relaxed it. r²SCAN in VASP at 420 eV (PAW, Γ point, dipole correction) then relaxed it for up to 12 steps, towards 0.12 eV/Å. Atoms tagged 0 stayed where the potentials put them, and those tagged 2 moved as one body. A threshold shift is the vacuum step of a blank, which is the same stack with a layer of HfO₂, less this stack's. The learned potential is poor for open 4f shells, so it melted Lu in place of Yb, and only the DFT relaxation tells the two apart. There Yb is trivalent, with its 4f electrons held in the core, so their levels are left out of the gap. Our DFT code has no PAW file of Eu, Gd or Yb with 4f in the core, so VASP calculated these cells. The undoped ones are our DFT code's.", "check_against_measurements": "This method missed its check: for six elements, differences between mean shifts were 0.32 V off, where 0.25 was allowed and predicting no change gives 0.44. That supports a large change's direction, and not its size. The other quantities are unchecked. No measured shift was compared for Ba. No measured shift was compared for Yb.", "limits": "There is no silicon channel, gate metal or fixed charge, and the layer was put at the interface by hand. The potentials have no explicit long-range electrostatics. PET-MAD's energies favour large dipoles more than r²SCAN's do, so it probably exaggerates differences between layers. The slab's free faces can set its gap. The melt's height is fixed by an assumed volume for each oxide, which the added thickness mostly repeats.", "note": "This is one small glass. Its step scatters from glass to glass by 0.6 to 1.2 V, depending on the layer, so only the mean of many is a prediction. A state's shares are of its weight inside VASP's PAW spheres, and another division would give other shares.", "zero_of_the_shifts": "The blank only adds HfO₂ to HfO₂, which should shift nothing, yet its vacuum step lies 0.26 ± 0.05 V from that of the stack with no layer, for an unknown cause. So the zero of these shifts is unsure by about that much, and those from the blank were mostly more negative than the measured ones.", "threshold_shift_of_all_cells_V": {"mean": -0.688, "standard_error": 0.084, "cells": 128, "mean_from_the_stack_with_no_layer": -0.423}, "r2SCAN": {"vacuum_step_hafnia_less_silica_eV": -0.794, "slab_gap_eV": 4.076, "highest_filled_state_shares": {"O": 0.85, "Si": 0.0, "Hf": 0.01, "Yb": 0.13, "Ba": 0.01}, "lowest_empty_state_shares": {"O": 0.12, "Si": 0.0, "Hf": 0.88, "Yb": 0.0, "Ba": 0.0}, "threshold_shift_V": -0.814, "largest_force_left_eV_per_angstrom": 0.22, "dopants": {"Ba": {"effective_coordination_number": 6.32, "oxygen_bond_angstrom": 2.789, "share_of_its_oxygens_on_Si": 0.41, "share_of_its_oxygens_on_Hf": 0.65}, "Yb": {"effective_coordination_number": 5.0, "oxygen_bond_angstrom": 2.177, "share_of_its_oxygens_on_Si": 0.54, "share_of_its_oxygens_on_Hf": 0.54}}, "Si_O_Si_bridges": 41, "oxygens_on_one_Si": 14, "O_O_bonds": 0}, "structure_from_the_learned_potentials": {"cell_angstrom": [10.5, 10.5, 29.0], "elements": "O O O Si O Si O Si O O O Si Si O Si O Si O O Si O O O Si Si O O O Si Si O Si O Si O Si O Si O Si O O Si O Si O O O O Si O O O O O O O O O O Si O Si O Si O O O O O Si O Hf Hf O Hf O O O O O O Hf O Hf Hf O Hf O Hf O O O O O Hf Hf Hf O O Hf O Hf O O O O Hf Hf O O O Hf O O O Hf O O Hf O O O Hf O O O O O O Hf O Hf O O O Hf O O Hf O O Hf O O O O O O Yb Yb Yb O O Ba O O Yb O Ba O Yb Yb", "tags": "1110100110100011111010010000001110010101011001001011010100111100100011102221121221221211112211121112121211212121221211222122212121112122121212211111111111111111111", "positions_angstrom": [[2.228, 5.604, 9.653], [0.4, 2.344, 13.328], [4.222, 0.762, 9.675], [3.048, 6.274, 8.371], [5.771, 6.199, 10.012], [3.704, 4.766, 5.906], [3.866, 1.414, 7.416], [2.761, 1.558, 9.813], [9.352, 0.38, 11.93], [5.513, 8.206, 5.291], [4.427, 5.693, 12.344], [8.765, 9.824, 6.224], [5.03, 0.634, 8.233], [2.208, 0.648, 5.467], [9.847, 9.396, 11.298], [3.239, 8.013, 13.29], [5.669, 7.376, 8.899], [6.88, 10.5, 11.389], [8.477, 1.474, 9.74], [8.962, 6.721, 6.415], [6.094, 7.829, 12.09], [8.94, 5.704, 7.695], [10.147, 10.12, 5.38], [1.243, 2.322, 16.649], [7.987, 1.631, 8.21], [7.657, 6.452, 5.444], [0.04, 3.918, 8.852], [5.44, 9.821, 7.342], [5.764, 9.775, 5.735], [8.961, 4.293, 8.491], [2.296, 9.254, 10.039], [6.964, 8.888, 11.116], [1.284, 3.872, 11.359], [3.611, 1.467, 5.816], [2.461, 5.691, 5.303], [5.747, 6.192, 11.636], [8.666, 0.412, 7.414], [8.766, 7.883, 15.278], [1.766, 6.825, 7.55], [1.186, 9.907, 9.1], [6.324, 6.992, 7.489], [8.247, 4.393, 9.958], [1.677, 2.627, 12.401], [6.371, 1.542, 8.283], [6.106, 6.777, 5.883], [6.906, 5.161, 12.101], [8.414, 3.063, 7.561], [5.112, 5.533, 5.48], [1.427, 1.022, 9.121], [1.471, 6.856, 5.941], [6.357, 8.665, 9.617], [10.216, 9.559, 9.732], [4.819, 0.511, 5.139], [1.198, 2.429, 18.327], [8.879, 8.308, 6.82], [2.34, 1.442, 11.424], [3.632, 4.993, 7.526], [3.628, 3.132, 5.494], [0.549, 8.941, 12.234], [9.29, 8.979, 14.275], [8.054, 1.158, 11.266], [8.509, 8.445, 11.278], [1.202, 9.896, 5.886], [1.726, 8.403, 5.406], [8.126, 4.191, 11.594], [1.096, 9.805, 7.49], [4.09, 7.516, 8.57], [7.354, 10.024, 5.407], [9.338, 4.538, 12.558], [2.708, 3.118, 9.378], [1.471, 4.132, 9.731], [10.402, 6.494, 5.673], [4.083, 9.43, 23.427], [9.34, 9.425, 23.439], [5.23, 0.677, 23.861], [2.785, 9.372, 19.735], [1.613, 4.5, 20.036], [0.303, 2.425, 22.042], [5.213, 5.508, 15.595], [5.555, 5.929, 22.042], [5.226, 4.18, 23.856], [3.957, 7.824, 19.003], [4.079, 5.926, 23.426], [8.086, 2.425, 21.856], [3.732, 1.175, 14.581], [1.421, 0.677, 22.324], [7.63, 3.937, 15.557], [0.244, 7.776, 18.206], [2.756, 2.207, 16.175], [7.9, 5.791, 19.671], [0.306, 9.427, 22.044], [8.081, 5.928, 21.855], [0.384, 0.935, 16.49], [8.69, 1.638, 14.832], [6.726, 4.188, 20.23], [1.415, 7.676, 22.32], [7.139, 5.783, 15.999], [5.009, 9.316, 17.484], [9.789, 9.158, 19.294], [2.789, 0.682, 23.799], [0.302, 0.453, 18.574], [10.483, 7.671, 23.854], [2.906, 6.12, 19.672], [5.225, 7.677, 23.857], [1.656, 6.209, 17.85], [6.736, 0.678, 20.274], [8.044, 0.677, 23.817], [3.525, 6.106, 16.584], [4.08, 2.426, 23.428], [2.656, 5.373, 15.018], [2.828, 5.923, 21.837], [1.57, 9.35, 18.063], [1.417, 4.175, 22.321], [2.834, 9.438, 21.839], [7.688, 2.6, 11.897], [5.561, 9.43, 22.047], [7.622, 2.414, 19.52], [3.924, 5.07, 18.316], [2.786, 4.178, 23.795], [9.337, 2.422, 23.438], [0.3, 5.924, 22.038], [7.137, 5.957, 17.897], [8.04, 7.678, 23.812], [6.671, 4.178, 22.338], [10.482, 4.174, 23.856], [4.099, 0.011, 18.776], [2.833, 2.425, 21.838], [9.804, 6.186, 19.031], [2.786, 7.679, 23.789], [8.962, 0.968, 19.019], [7.847, 9.558, 19.67], [6.86, 9.355, 17.987], [9.335, 5.923, 23.438], [7.183, 7.655, 20.203], [8.039, 4.176, 23.812], [8.089, 9.435, 21.856], [0.344, 4.422, 18.48], [10.487, 0.674, 23.859], [1.582, 7.655, 20.168], [6.675, 0.678, 22.341], [1.535, 0.491, 20.165], [5.56, 2.427, 22.048], [6.67, 7.678, 22.339], [9.564, 8.121, 16.704], [5.028, 0.008, 15.85], [2.948, 2.902, 13.354], [9.101, 3.814, 19.144], [4.163, 7.956, 16.209], [1.988, 0.262, 14.04], [10.308, 0.332, 14.252], [9.465, 3.619, 14.516], [4.993, 8.611, 14.193], [7.087, 7.824, 15.348], [9.001, 6.245, 15.06], [1.32, 6.462, 12.946], [5.235, 2.569, 14.636], [0.376, 3.705, 16.373], [4.295, 4.392, 13.996], [6.524, 2.312, 17.927], [3.956, 2.546, 19.233], [4.502, 10.402, 13.21], [2.654, 9.688, 12.203], [6.842, 1.97, 15.846]]}, "structure_after_r2SCAN": {"cell_angstrom": [10.5, 10.5, 29.0], "elements": "O O O Si O Si O Si O O O Si Si O Si O Si O O Si O O O Si Si O O O Si Si O Si O Si O Si O Si O Si O O Si O Si O O O O Si O O O O O O O O O O Si O Si O Si O O O O O Si O Hf Hf O Hf O O O O O O Hf O Hf Hf O Hf O Hf O O O O O Hf Hf Hf O O Hf O Hf O O O O Hf Hf O O O Hf O O O Hf O O Hf O O O Hf O O O O O O Hf O Hf O O O Hf O O Hf O O Hf O O O O O O Yb Yb Yb O O Ba O O Yb O Ba O Yb Yb", "tags": "1110100110100011111010010000001110010101011001001011010100111100100011102221121221221211112211121112121211212121221211222122212121112122121212211111111111111111111", "positions_angstrom": [[2.22, 5.606, 9.646], [0.362, 2.401, 13.269], [4.215, 0.77, 9.667], [3.048, 6.274, 8.371], [5.832, 6.208, 9.96], [3.704, 4.766, 5.906], [3.866, 1.414, 7.416], [2.75, 1.558, 9.775], [9.392, 0.381, 11.891], [5.513, 8.206, 5.291], [4.349, 5.688, 12.168], [8.765, 9.824, 6.224], [5.03, 0.634, 8.233], [2.208, 0.648, 5.467], [9.846, 9.371, 11.282], [3.287, 8.032, 13.188], [5.672, 7.401, 8.884], [6.909, 10.501, 11.389], [8.484, 1.486, 9.734], [8.962, 6.721, 6.415], [6.097, 7.811, 12.05], [8.94, 5.704, 7.695], [10.147, 10.12, 5.38], [1.253, 2.529, 16.472], [7.987, 1.631, 8.21], [7.657, 6.452, 5.444], [0.04, 3.918, 8.852], [5.44, 9.821, 7.342], [5.764, 9.775, 5.735], [8.961, 4.293, 8.491], [2.303, 9.286, 9.996], [6.966, 8.891, 11.093], [1.268, 3.869, 11.305], [3.611, 1.467, 5.816], [2.461, 5.691, 5.303], [5.725, 6.189, 11.574], [8.666, 0.412, 7.414], [8.716, 7.995, 15.042], [1.766, 6.825, 7.55], [1.166, 9.928, 9.087], [6.324, 6.992, 7.489], [8.212, 4.41, 9.93], [1.647, 2.63, 12.342], [6.371, 1.542, 8.283], [6.106, 6.777, 5.883], [6.834, 5.12, 12.09], [8.414, 3.063, 7.561], [5.112, 5.533, 5.48], [1.405, 1.046, 9.076], [1.471, 6.856, 5.941], [6.332, 8.704, 9.6], [10.204, 9.565, 9.711], [4.819, 0.511, 5.139], [1.157, 2.661, 18.134], [8.879, 8.308, 6.82], [2.283, 1.436, 11.37], [3.632, 4.993, 7.526], [3.628, 3.132, 5.494], [0.573, 8.88, 12.16], [9.153, 9.116, 14.022], [8.08, 1.165, 11.262], [8.504, 8.428, 11.228], [1.202, 9.896, 5.886], [1.726, 8.403, 5.406], [8.103, 4.214, 11.557], [1.096, 9.805, 7.49], [4.09, 7.516, 8.57], [7.354, 10.024, 5.407], [9.339, 4.636, 12.456], [2.714, 3.121, 9.343], [1.473, 4.125, 9.693], [10.402, 6.494, 5.673], [4.041, 9.673, 23.15], [9.298, 9.668, 23.162], [5.188, 0.92, 23.584], [2.73, 9.598, 19.483], [1.542, 4.749, 19.797], [0.262, 2.668, 21.765], [5.177, 5.674, 15.361], [5.514, 6.172, 21.764], [5.184, 4.423, 23.579], [3.93, 8.036, 18.825], [4.037, 6.17, 23.149], [8.044, 2.668, 21.579], [3.716, 1.239, 14.469], [1.379, 0.92, 22.047], [7.575, 4.022, 15.397], [0.223, 7.993, 17.949], [2.777, 2.368, 16.041], [7.865, 6.034, 19.413], [0.265, 9.67, 21.766], [8.039, 6.172, 21.578], [0.384, 1.145, 16.306], [8.668, 1.722, 14.737], [6.702, 4.435, 19.98], [1.374, 7.919, 22.043], [7.1, 5.877, 15.78], [4.992, 9.435, 17.34], [9.738, 9.386, 18.989], [2.748, 0.925, 23.522], [0.257, 0.667, 18.351], [10.441, 7.914, 23.577], [2.858, 6.343, 19.423], [5.184, 7.92, 23.58], [1.63, 6.427, 17.602], [6.7, 0.918, 20.02], [8.002, 0.92, 23.54], [3.478, 6.24, 16.344], [4.038, 2.67, 23.151], [2.63, 5.414, 14.833], [2.787, 6.167, 21.56], [1.529, 9.58, 17.823], [1.375, 4.418, 22.044], [2.793, 9.681, 21.562], [7.727, 2.615, 11.89], [5.519, 9.673, 21.77], [7.61, 2.658, 19.301], [3.872, 5.267, 18.093], [2.744, 4.421, 23.518], [9.296, 2.666, 23.161], [0.259, 6.167, 21.761], [7.078, 6.159, 17.66], [7.999, 7.921, 23.535], [6.629, 4.421, 22.061], [10.441, 4.417, 23.579], [4.079, 0.189, 18.557], [2.791, 2.668, 21.561], [9.757, 6.419, 18.743], [2.745, 7.922, 23.512], [8.927, 1.204, 18.797], [7.821, 9.808, 19.421], [6.861, 9.602, 17.738], [9.293, 6.166, 23.16], [7.144, 7.898, 19.94], [7.998, 4.419, 23.535], [8.048, 9.678, 21.579], [0.302, 4.654, 18.238], [10.445, 0.917, 23.582], [1.532, 7.883, 19.905], [6.633, 0.921, 22.064], [1.492, 0.713, 19.917], [5.518, 2.67, 21.771], [6.628, 7.921, 22.062], [9.587, 8.293, 16.418], [4.998, 0.138, 15.736], [2.937, 2.934, 13.248], [9.065, 4.058, 18.891], [4.141, 8.088, 16.059], [1.965, 0.333, 13.948], [10.28, 0.42, 14.187], [9.411, 3.704, 14.392], [5.009, 8.678, 14.092], [7.038, 7.925, 15.148], [8.943, 6.352, 14.873], [1.424, 6.409, 12.662], [5.223, 2.62, 14.485], [0.366, 3.892, 16.151], [4.302, 4.421, 13.855], [6.468, 2.548, 17.751], [3.981, 2.743, 18.976], [4.478, 10.465, 13.111], [2.634, 9.715, 12.154], [6.809, 2.03, 15.714]]}, "run_times": ["melt and quench of 2 cells with the learned potential PET-MAD, 64 runs (163 atoms): 3,443 to 9,035 s each on 4 vCPUs (AMD EPYC, Intel Xeon).", "r²SCAN relaxation in VASP, 128 runs (163 atoms): 1,469 to 5,126 s each on 16 vCPUs (AMD EPYC, Intel Xeon).", "HSE06 single point in VASP, 4 runs (163 atoms): 1,320 to 2,649 s each on 16 vCPUs (AMD EPYC, Intel Xeon)."]}